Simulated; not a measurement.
{"formula": "Na2CuH3", "space_group": "Cmce", "property": "point defect", "of": {"defect": "interstitial H"}, "method": {"name": "DD-RSH-CAM supercell at one k-point, with the atoms held where r²SCAN left them after a search in PBEsol, and corrected for its size", "program": "VASP 6.6.1, with our DFT code for the band gap and the permittivities, and pydefect 0.10.1 for the correction", "known_error": "Hydrogen's levels were 0.13 eV from measured ones on average in eight semiconductors, though in wide gaps it came out deep where a shallow state is also seen."}, "notes": ["Charges from +1 to −1 were calculated, in a supercell of 96 atoms whose images lie 10.1 Å apart. There, at one mean-value k-point, away from Γ, VASP relaxed twelve defect structures with PBEsol, and then, with r²SCAN, the best at each charge that the defect held. A relaxation stops, often at its first step in the second functional, once it is predicted to gain under 4 meV more in the first or 8 meV in the second, and that gain is counted. One that runs out of steps may have up to 50 meV left. The size correction (after Kumagai and Oba) uses a static permittivity of 9.9 to 12.4 by axis.", "Only its likeliest places were calculated, so a lower one may have been missed. Only the nearest neighbours are listed, so longer bonds may be left out.", "The remaining notes are on the crystal's structure and ground state.", "The gap in r²SCAN is typically 20 to 30% too narrow, by our tests."], "caution": "The crystal's structure or ground state is in some doubt; see the notes after the results.", "structure": {"cell": {"a": 5.058, "b": 9.865, "c": 11.423}, "sites": [["Na", "8f", 0, 0.0472, 0.1527], ["Na", "8f", 0, 0.1508, 0.5708], ["Cu", "8f", 0, 0.2462, 0.3298], ["H", "8e", 0.25, 0.303, 0.25], ["H", "8f", 0, 0.0868, 0.366], ["H", "8f", 0, 0.1553, 0.9456]], "relaxed_in": "r²SCAN", "starting_structure": "a guess, made by putting other elements into another crystal's structure, and relaxing or resizing it with learned potentials"}, "values": {"host_band_gap_eV": 4.8, "stable_charges": [1, 0, -1], "transition_levels": [{"charges": "+1/0", "above_valence_band_eV": 2.06, "below_conduction_band_eV": 2.74}, {"charges": "0/-1", "above_valence_band_eV": 2.58, "below_conduction_band_eV": 2.22}]}, "ground_state": {"method": "r²SCAN", "program": "our DFT code", "energy_above_hull_meV_per_atom": 0, "magnetic_order": "none"}, "notes_on_the_results": {"notes": ["VASP then ran DD-RSH-CAM on four of the defect's structures and on the perfect cell, with the atoms held. Those are the states that were stable in r²SCAN or might become so, and the hybrid hasn't tested any other charge. The valence-band top is the perfect cell's highest level, moved by r²SCAN's step from its k-point to the true top, and the gap of 4.8 eV is DD-RSH-CAM's by our DFT code. DD-RSH-CAM's share of exact exchange falls from 100% at short range to 24% at long range, which is the inverse of the crystal's electronic permittivity, and is half way between at 0.4 Å. In our tests DD-RSH-CAM gives Cu₂O its measured gap, but makes those of CuCl, CuBr and CuI 0.5 to 0.8 eV too wide.", "As the Fermi level rises through the gap, the defect's charge goes from +1 to 0, then −1. (+1/0) lies 2.06 eV above the valence-band top and 2.74 eV below the conduction-band bottom. (0/−1) lies 2.58 eV above the valence-band top and 2.22 eV below the conduction-band bottom.", "Counting from the valence-band top, the study from r²SCAN's energies, in HSE06's gap of 3.6 eV, has (+1/0) at 1.74 eV; (0/−1) at 1.82 eV. That puts (+1/0) 1.91 eV and (0/−1) 1.83 eV below HSE06's conduction-band bottom.", "At a charge of −1, it has 4 Na at 2.02 to 2.07 Å. At a charge of 0, with one unpaired electron and 71% of the atoms' spin on two Cu and one H, it has 2 Cu at 1.65 Å and 2 Na at 2.16 Å. At a charge of +1, it has 2 Cu at 1.59 Å, 1 H at 1.92 Å and 2 Na at 2.24 Å.", "The remaining notes are on the crystal's structure and ground state.", "Learned potentials relaxed some other structures of this formula and put them higher, and DFT didn't calculate them, so one may still be lower."]}, "run_times": {"this_property": ["Our DFT code, r²SCAN DFPT permittivity and Born charges with their ground state (24 atoms, 81 k-points, further k-points of its own for the field's response): 13 s on 16 vCPUs (AMD EPYC).", "Our DFT code, RPA@r²SCAN dielectric matrix at one q-point with its ground state (24 atoms, 3 k-points, 1,189 empty bands, 150 eV screening cutoff): 15 s on 16 vCPUs (AMD EPYC).", "Our DFT code, DD-RSH-CAM single point (24 atoms, 30 k-points): 55 s on 16 vCPUs (Intel Xeon).", "Our DFT code, DD-RSH-CAM's screened stand-in single point with band energies (24 atoms, 30 k-points, bands at 2 k-points): 68 s on 16 vCPUs (Intel Xeon).", "Our DFT code, r²SCAN single point (24 atoms, 30 k-points): 9 s on 4 vCPUs (Intel Xeon).", "Our DFT code, HSE06 single point with band energies (24 atoms, 30 k-points, bands at 2 k-points): 54 s on 16 vCPUs (AMD EPYC).", "Our DFT code, r²SCAN single point with band energies (24 atoms, 108 k-points, bands at 4 k-points): 18 s on 4 vCPUs (Intel Xeon).", "Our DFT code, r²SCAN DFPT Γ-point phonons, permittivity and Born charges with their ground state (24 atoms, 81 k-points, further k-points of its own for the field's response): 84 s on 16 vCPUs (Intel Xeon).", "pydefect, finite-size charge corrections, 20 runs: 2 to 3 s each on 4 vCPUs (AMD EPYC), summing to 43 s.", "Its runs, timed or not, include those on the perfect crystal, and the semilocal search for the defect's structures."]}}